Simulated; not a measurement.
{"formula": "SbO(PO4)", "space_group": "C2/c", "property": "Seebeck coefficient against doping and temperature", "of": {"carriers": "electrons"}, "method": {"name": "Boltzmann equation at a constant relaxation time, on r²SCAN's bands with spin–orbit coupling", "program": "The DFT code and BoltzTraP2 26.3.1"}, "notes": ["BoltzTraP2 interpolated the bands from 117 k-points that symmetry leaves distinct, and misses further points near the edges by about 2 meV.", "Each mass is that of one parabolic band with as many electrons and the same conductivity or Seebeck coefficient.", "The values without an axis are for grains of all orientations side by side. In so low a symmetry the axes are the conductivity's principal ones, which are found anew at each doping and temperature.", "While one sign of carrier conducts, the coefficient depends on how the relaxation time changes with energy, and not on its length. The second set of values has scattering in proportion to the density of states, which in doped crystals missed measurements by more, nearly always falling short, and sometimes had the wrong sign.", "The highest power factor is sought among the dopings of 10¹⁷ to 10²¹ per cm³ that give the coefficient the carriers' own sign, and leave the Fermi level within 0.5 eV of the gap.", "Doping only moves the Fermi level in the static crystal's bands, which is crude at 10²¹ per cm³. Phonon drag and polarons are left out, and whether the crystal can be so doped or so heated isn't calculated.", "The remaining notes are on the crystal's structure and ground state.", "The gap in r²SCAN is typically 20 to 30% too narrow, by our tests."], "caution": "Some of these results are doubtful; see the notes after them.", "values": {"net_doping_per_cm3": [1e+18, 1e+19, 1e+20, 1e+21], "seebeck_coefficient_microvolt_per_K": {"300 K": [-434, -242, -85, -22], "600 K": [-526, -330, -149, -44], "900 K": [-581, -383, -196, -65]}, "seebeck_coefficient_with_scattering_by_density_of_states_microvolt_per_K": {"300 K": [-383, -195, -55, -6], "600 K": [-473, -278, -105, -12], "900 K": [-525, -328, -143, -19]}, "seebeck_coefficient_by_axis_microvolt_per_K": {"best conducting": {"300 K": [-436, -243, -87, -26], "600 K": [-529, -332, -152, -51], "900 K": [-586, -388, -201, -75]}, "second": {"300 K": [-434, -241, -85, -20], "600 K": [-524, -328, -147, -39], "900 K": [-578, -380, -192, -56]}, "third": {"300 K": [-433, -240, -84, -19], "600 K": [-524, -327, -147, -38], "900 K": [-577, -380, -192, -56]}}, "conductivity_over_relaxation_time_1e18_per_ohm_m_s": {"300 K": [0.044, 0.43, 4.1, 31], "600 K": [0.041, 0.41, 4.0, 30], "900 K": [0.039, 0.39, 3.8, 30]}, "conductivity_over_relaxation_time_by_axis_1e18_per_ohm_m_s": {"best conducting": {"300 K": [0.052, 0.51, 5.0, 41], "600 K": [0.05, 0.5, 4.8, 41], "900 K": [0.048, 0.48, 4.7, 41]}, "second": {"300 K": [0.041, 0.41, 3.8, 27], "600 K": [0.039, 0.38, 3.7, 26], "900 K": [0.036, 0.36, 3.5, 25]}, "third": {"300 K": [0.038, 0.38, 3.6, 25], "600 K": [0.036, 0.36, 3.4, 24], "900 K": [0.034, 0.34, 3.2, 23]}}, "fermi_level_above_the_conduction_band_bottom_eV": {"300 K": [-0.06, 0.0, 0.12, 0.48], "600 K": [-0.19, -0.06, 0.1, 0.47], "900 K": [-0.33, -0.15, 0.06, 0.46]}, "conductivity_mass_in_electron_masses": {"300 K": [0.65, 0.65, 0.68, 0.91], "600 K": [0.68, 0.68, 0.71, 0.93], "900 K": [0.72, 0.72, 0.74, 0.95]}, "seebeck_mass_in_electron_masses": {"300 K": [0.63, 0.63, 0.65, 0.74], "600 K": [0.64, 0.64, 0.65, 0.74], "900 K": [0.66, 0.66, 0.67, 0.74]}, "highest_power_factor_over_relaxation_time_1e10_W_per_m_K2_s": {"300 K": 3.3, "600 K": 8.9, "900 K": 16}, "doping_at_that_power_factor_per_cm3": {"300 K": 4e+19, "600 K": 1e+20, "900 K": 2e+20}, "seebeck_coefficient_at_that_power_factor_microvolt_per_K": {"300 K": -131, "600 K": -136, "900 K": -137}, "gap_of_these_bands_eV": 3.7}, "structure": {"cell": {"a": 6.794, "b": 8.089, "c": 7.06, "beta": 115.98}, "sites": [["Sb", "4a", 0, 0, 0], ["P", "4e", 0, 0.3323, 0.25], ["O", "4e", 0, 0.9097, 0.25], ["O", "8f", 0.0903, 0.2234, 0.1271], ["O", "8f", 0.1837, 0.4425, 0.4033]], "relaxed_in": "r²SCAN", "starting_structure": "a measured one from the Crystallography Open Database"}, "ground_state": {"method": "r²SCAN", "program": "dft", "energy_above_hull_meV_per_atom": 0, "magnetic_order": "none"}, "notes_on_the_results": {"notes": ["The bands have a gap of 3.70 eV, against a gap of 3.70 eV without spin–orbit coupling.", "Within 0.3 eV of their bottom, the conduction bands have minima at Γ (one valley).", "The remaining notes are on the crystal's structure and ground state.", "Learned potentials relaxed some other structures of this formula and put them higher, and DFT didn't calculate them, so one may still be lower."], "on_the_method": {"known_error": "In our only tests with gaps over 1 eV in r²SCAN, on three oxides and TiCoSb, whose gaps reach 2.2 eV, it fell short of all 14 measured coefficients, typically by a third."}}, "run_times": {"this_property": ["r²SCAN+SOC single point with band energies, 3 runs (14 atoms, 63 k-points): from 12 s (bands at 5 k-points) to 17 s (bands at 68 k-points) on 16 vCPUs (AMD EPYC), summing to 45 s.", "BoltzTraP2, band interpolation and Boltzmann transport (14 atoms, 10 bands, 117 irreducible k-points): 9 s on 4 vCPUs (AMD EPYC).", "BoltzTraP2, band interpolation and search for valleys (14 atoms, 10 bands, 117 irreducible k-points): 5 s on 4 vCPUs (AMD EPYC).", "Together these used 13 vCPU-minutes."]}}